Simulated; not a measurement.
{"formula": "KV3O6(SeO3)2", "space_group": "P6_3", "property": "Bader charges", "method": {"name": "r²SCAN, with Bader's analysis of the density", "program": "our DFT code", "known_error": "In our tests on over 100 crystals, our DFT code's and VASP's mean charges of an element differed by 0.01 e in the median, and by about 0.3 e at most, in perchlorates, where our DFT code's match a calculation with all the electrons."}, "notes": ["Sites are numbered by element in the order of the structure's list, and are given only where an element's atoms differ by 0.05 e or more.", "A Bader charge is not an oxidation state: in a salt it's usually smaller, and in an alloy it also counts how the atoms share the space.", "Our own script averages the atoms' charges, and gives any maximum of the density on a bond between two like atoms of a non-metal or metalloid to those atoms.", "The remaining notes are on the crystal's structure and ground state.", "In a chromate or an alkali metal's vanadate, the gap in r²SCAN can be too wide, as four were by 15 to 23% in our tests."], "caution": "The crystal's structure or ground state is in some doubt; see the notes after the results.", "structure": {"cell": {"a": 7.089, "c": 11.577}, "sites": [["K", "2b", "1/3", "2/3", -0.0445], ["V", "6c", 0.1225, 0.3336, 0.318], ["Se", "2a", 0, 0, 0.0982], ["Se", "2b", "1/3", "2/3", 0.5422], ["O", "6c", 0.0798, 0.5383, 0.2932], ["O", "6c", 0.1184, 0.8666, 0.1622], ["O", "6c", 0.1228, 0.8704, 0.8505], ["O", "6c", 0.198, 0.7825, 0.4795]], "relaxed_in": "r²SCAN", "starting_structure": "a measured one from the Crystallography Open Database"}, "values": {"mean_charges_e": {"K": 0.92, "V": 2.32, "Se": 2.15, "O": -1.02}, "charges_of_unlike_sites_e": {"Se1": 2.18, "Se2": 2.12, "O1": -0.93, "O2": -1.08, "O3": -0.94, "O4": -1.11}, "mean_basin_volumes_Å3": {"K": 22.3, "V": 6.5, "Se": 15.8, "O": 14.6}}, "ground_state": {"method": "r²SCAN", "program": "our DFT code", "energy_above_hull_meV_per_atom": 0, "magnetic_order": "none"}, "notes_on_the_results": {"notes": ["The remaining notes are on the crystal's structure and ground state.", "The crystal's relaxation moved far from the starting structure."]}, "run_times": {"this_property": ["Our DFT code, r²SCAN single point with Bader charges (36 atoms, 108 k-points): 27 s on 16 vCPUs (AMD EPYC)."]}}